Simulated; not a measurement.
{"formula": "SrCaHgAs2", "space_group": "Cmc2_1", "property": "band gap", "method": {"name": "HSE06, without phonons or spin–orbit coupling, but for the values that name the coupling", "program": "dft", "known_error": "In our tests on 27 semiconductors to which it gave under 1 eV, HSE06 missed the measured gap by 0.2 eV on average."}, "notes": ["The change that spin–orbit coupling makes to the gap is from HSE06 made self-consistent with it.", "In our tests on 16 gaps under 4 eV, HSE06 with the coupling was 0.2 eV narrower than measured on average, and it can be 1 eV narrower in an ionic crystal."], "structure": {"cell": {"a": 4.364, "b": 17.185, "c": 6.976}, "sites": [["Sr", "4a", 0, 0.1973, 0], ["Ca", "4a", 0, 0.0257, 0.3217], ["Hg", "4a", 0, 0.3992, 0.1549], ["As", "4a", 0, 0.1745, 0.5261], ["As", "4a", 0, 0.4394, 0.5364]], "relaxed_in": "r²SCAN+rVV10", "starting_structure": "a calculated one from the Open Quantum Materials Database"}, "values": {"band_gap_eV": 0.78, "gap_type": "direct", "valence_top_at": "Γ", "conduction_bottom_at": "Γ", "least_direct_gap_eV": 0.78, "band_gap_with_spin_orbit_eV": 0.73, "least_direct_gap_with_spin_orbit_eV": 0.73}, "ground_state": {"method": "r²SCAN+rVV10", "program": "dft", "energy_above_hull_meV_per_atom": 0, "band_gap_eV": 0.51, "band_gap_with_spin_orbit_eV": 0.48, "magnetic_order": "none"}, "run_times": {"this_property": ["HSE06 single point with band energies (10 atoms, 72 k-points, bands at 1 k-point): 42 s on 16 vCPUs (Intel Xeon).", "HSE06 single point (10 atoms, 36 k-points): 25 s on 16 vCPUs (Intel Xeon).", "HSE06+SOC single point (10 atoms, 36 k-points): 76 s on 16 vCPUs (AMD EPYC).", "Together these used 38 vCPU-minutes."]}}